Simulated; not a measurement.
{"property": "hyperfine couplings of a paramagnetic defect, as ESR and ENDOR would see them", "host": "bulk hexagonal BN", "formula": "BN", "defect": "N on a site of B next to N on a site of B", "symbol": "N_B–N_B", "charge": -1, "spin_S": "1/2", "method": "Every coupling is calculated by DFT, and not measured, in the plane-wave PAW program VASP 6.6.1 (a patched build), with the tensors as in Szász, Hornos, Marsman and Gali (Phys. Rev. B 88, 075202). Each is under its method's name: the screened hybrid HSE06; DD-PBE0, an unscreened hybrid with a share of 1/ε∞ = 0.262 of exact exchange (with ε∞ from r²SCAN in our DFT code); the meta-GGA r²SCAN; or the GGA PBEsol. With less exact exchange a trapped carrier tends to spread further. The cell has 168 sites, on the measured lattice (Wyckoff, Crystal Structures, volume 1, 1963), with the Γ point alone, a cutoff of 400 eV and the PAW files B and N. The starting structure and the spin came from an earlier search over sites, shapes and spins, in r²SCAN and HSE06 in our DFT code. HSE06 relaxed it at that spin, aiming at forces under 0.05 eV/Å. Each method was then made self-consistent at that one structure and spin, from HSE06's orbitals. The contact term includes VASP's perturbative term for the core's polarisation at B and N, which VASP finds with a GGA's potential in every method. The calculation is scalar-relativistic, with no spin–orbit coupling, and so has no g shift and no orbital term. It has no vibrations either. Nuclear spins, moments and abundances are from EasySpin's table, after Stone (IAEA INDC(NDS)-0658 and 0650).", "lab_check": "For nuclei other than transition-metal guests' own, the method passed its check against 73 measured couplings of 45 centres: HSE06's median error in a coupling's size was 7%, with 65 within 30%. DD-PBE0's was 7%, r²SCAN's 10% and PBEsol's 19%. HSE06's median error in 16 measured quadrupole couplings' sizes was 8%, and 58 of 71 centres had the point group of their source's model. Signs weren't checked, and many of the measured values were read from abstracts or from others' tables. Another 8 measured centres have no finished calculation.", "known_error": "In tests in HSE06 on a few centres, the largest coupling of the atom with the most spin changed by up to 7% in a cell twice as large (5 centres, in SiC, AlN, Si₃N₄ and HfO₂), by up to 3% with a higher cutoff and finer grids (9 centres), and by under 1% when relaxed further (10). In the first two of those tests, weaker couplings changed by up to 11% and 6%. All of those were at the Γ point. For five more centres in smaller cells of InGaZnO₄, In₂O₃ and ZnO, three of them at a mean-value point, the higher cutoff and finer grids changed none by over 4%. In narrower gaps the spin reaches further, and the errors are larger: for Se⁺ in Si, in PBEsol, 512 sites on a mesh changed the nearest Si's coupling by about 20%, and a weaker one by over a factor of two. Each PAW file was tested on a few small radicals or free ions, against all-electron X2C in PySCF in the same functional, with the coupling's operator by our own code. Each isotope below has VASP's error in a for the worst test with s-like spin, and for the worst with pure p or d spin, whose a comes from polarisation alone, where there was such a test. Those errors are percentages of the all-electron HSE06 value, and a positive one lies on the side away from zero. With p or d spin, much of r²SCAN's and PBEsol's difference from HSE06 in a is this error in the core's treatment, so b and the atoms' spins compare the functionals more fairly. The field gradients weren't tested in that way. Quadrupole couplings of B, Zn, Ga, Ge and In may be somewhat off. Searching 61 defects again, with three times the random moves, found a lower state at 7 of their 183 stable charges (4%).", "definitions": "Couplings are for H = S·A·I, with the state's whole spin S, and include the sign of the isotope's magnetic moment. The isotropic part a is the contact term. The axial part b is half of the dipolar principal value of largest size, so an axial tensor has a + 2b along its axis and a − b across it. At g = 2, 28.0 MHz splits a line by 1 mT. Vzz is the electric field gradient's principal value of largest size, and η is |Vxx − Vyy|/|Vzz|. In the methods other than HSE06, b and Vzz are from the principal values whose axes lie nearest to HSE06's. An atom's spin is the net spin, in electrons, of all the space that is nearer to it than to any other atom, so a vacancy's is shared among its neighbours. The parts by angular momentum are those within its PAW sphere, which misses much of a diffuse orbital and can take in some of a neighbour's. Places are in Å from the defect's middle. They and the axes are in the Cartesian frame of the primitive cell below. A small v is a vacancy.", "notes": ["The search met a lower state, at this charge or another, in which the host had rearranged further or another defect had formed. That state wasn't taken as a start."], "structure_in_HSE06": {"in_words": "One N lies on a 3-fold site of B, with 3 N at 1.40 to 1.46 Å. One N lies 0.69 Å from a 3-fold site of B, with 2 N at 1.42 Å. Those two atoms are 2.74 Å apart.", "atoms_as_element_x_y_z_spin": ["N 0.75 -1.13 -0.22 0.01", "N -0.75 1.13 0.22 0.57", "N 0.79 0.06 -0.95 0.22", "N -0.67 2.43 -0.33 0.01", "N -1.84 0.37 -0.29 0.02", "N 1.94 -1.94 -0.46 0.01", "N -0.49 -1.85 -0.48 0.01"]}, "spin_on_all_atoms_by_element": {"HSE06": {"B": 0.13, "N": 0.87}, "DD-PBE0": {"B": 0.13, "N": 0.87}, "r²SCAN": {"B": 0.15, "N": 0.85}, "PBEsol": {"B": 0.2, "N": 0.8}}, "isotopes": {"¹⁴N": {"I": "1", "γ/2π_MHz/T": 3.078, "Q_barn": 0.02044, "natural_abundance_percent": 99.632, "tests_on_radicals": {"with s-like spin": {"all_electron_a_in_HSE06_MHz": 127, "VASP's_error_percent": {"HSE06": 2, "r²SCAN": 13, "PBEsol": 5}}, "with pure p spin": {"all_electron_a_in_HSE06_MHz": 26.2, "VASP's_error_percent": {"HSE06": 6, "r²SCAN": 67, "PBEsol": 22}}, "VASP's_error_in_b_in_HSE06_percent": 3}}, "¹¹B": {"I": "3/2", "γ/2π_MHz/T": 13.663, "Q_barn": 0.04059, "natural_abundance_percent": 80.1, "tests_on_radicals": {"with s-like spin": {"all_electron_a_in_HSE06_MHz": 375, "VASP's_error_percent": {"HSE06": 1, "r²SCAN": 2, "PBEsol": 4}}, "with pure p spin": {"all_electron_a_in_HSE06_MHz": -22.0, "VASP's_error_percent": {"HSE06": 99, "r²SCAN": -81, "PBEsol": 5}}, "VASP's_error_in_b_in_HSE06_percent": 2}}}, "about_the_shells": "No symmetry was imposed on the runs. The approximate point group has those of the crystal's operations that keep the nearby atoms within 0.07 Å (0.2 Å in a flexible network, if its bonds match), and the main spins and their couplings within 15%, in HSE06 or on a mesh if one was run. Spins and tensors are averaged over it, since the supercell and its k-point often have less symmetry than the defect. Where they split like nuclei by more than that, the group found is too low. A shell is the nuclei of one element that lie about as far from the defect's middle and whose principal values match within about 5% of the largest, by symmetry or by chance. Its values are their mean, and its place, neighbours and axis are those of one of them. Only the defect's own atoms, those with the most spin and the most strongly coupled are given, and none that lies nearly as close to the defect's image in the next cell. The values are for one frozen structure, whose spin can be gathered on fewer atoms than ESR finds. A real centre that hops or tunnels between like distortions shows their average, and one on another of the host's sites may differ.", "approximate_point_group": "C1", "shells": [{"nucleus": "¹⁴N", "count": 1, "role": "the defect's own and the one with the most spin in HSE06", "place_Å": "-0.75 1.13 0.22", "neighbours": "2 N at 1.42 Å", "spin_on_each_atom": {"HSE06": 0.575, "DD-PBE0": 0.581, "r²SCAN": 0.546, "PBEsol": 0.467}, "spin_in_its_sphere_in_HSE06": {"s": 0.024, "p": 0.433}, "isotropic_a_MHz": {"HSE06": 49.5, "DD-PBE0": 50.0, "r²SCAN": 59.9, "PBEsol": 30.8}, "core's_part_of_a_in_HSE06_MHz": -35.1, "axial_b_MHz": {"HSE06": 35.4, "DD-PBE0": 35.7, "r²SCAN": 34.3, "PBEsol": 27.9}, "principal_values_in_HSE06_MHz": [120, 14.7, 13.5], "axis_of_b_in_HSE06": "0.68 -0.41 -0.61", "quadrupole_coupling_eQVzz/h_MHz": {"HSE06": 5.03, "DD-PBE0": 5.03, "r²SCAN": 5.03, "PBEsol": 4.83}, "η_in_HSE06": 0.26}, {"nucleus": "¹⁴N", "count": 1, "role": "the defect's own", "place_Å": "0.75 -1.13 -0.22", "from_the_nearest_atom_with_the_most_spin_Å": 2.74, "neighbours": "3 N at 1.40 to 1.46 Å", "spin_on_each_atom": {"HSE06": 0.007, "DD-PBE0": 0.006, "r²SCAN": 0.009, "PBEsol": 0.02}, "spin_in_its_sphere_in_HSE06": {"s": 0.002, "p": -0.002}, "isotropic_a_MHz": {"HSE06": 9.33, "DD-PBE0": 8.88, "r²SCAN": 12.5, "PBEsol": 17.4}, "core's_part_of_a_in_HSE06_MHz": 0.4, "axial_b_MHz": {"HSE06": 0.41, "DD-PBE0": 0.4, "r²SCAN": 0.51, "PBEsol": 0.74}, "principal_values_in_HSE06_MHz": [10.2, 9.1, 8.74], "axis_of_b_in_HSE06": "0.34 0.54 0.77", "quadrupole_coupling_eQVzz/h_MHz": {"HSE06": -8.11, "DD-PBE0": -8.16, "r²SCAN": -7.89, "PBEsol": -7.36}, "η_in_HSE06": 0.25}, {"nucleus": "¹⁴N", "count": 1, "place_Å": "0.79 0.06 -0.95", "from_the_nearest_atom_with_the_most_spin_Å": 2.21, "neighbours": "1 N at 1.40 Å and 1 B at 1.41 Å", "spin_on_each_atom": {"HSE06": 0.216, "DD-PBE0": 0.215, "r²SCAN": 0.222, "PBEsol": 0.22}, "spin_in_its_sphere_in_HSE06": {"s": 0.018, "p": 0.154}, "isotropic_a_MHz": {"HSE06": 48.9, "DD-PBE0": 49.0, "r²SCAN": 52.6, "PBEsol": 43.2}, "core's_part_of_a_in_HSE06_MHz": -11.4, "axial_b_MHz": {"HSE06": 12.3, "DD-PBE0": 12.2, "r²SCAN": 12.7, "PBEsol": 11.9}, "principal_values_in_HSE06_MHz": [73.5, 36.8, 36.4], "axis_of_b_in_HSE06": "0.71 -0.46 -0.54", "quadrupole_coupling_eQVzz/h_MHz": {"HSE06": 5.16, "DD-PBE0": 5.18, "r²SCAN": 5.16, "PBEsol": 4.74}, "η_in_HSE06": 0.45}, {"nucleus": "¹¹B", "count": 1, "place_Å": "-1.88 3.19 -0.40", "from_the_nearest_atom_with_the_most_spin_Å": 2.43, "neighbours": "3 N at 1.43 to 1.45 Å", "spin_on_each_atom": {"HSE06": 0.012, "DD-PBE0": 0.012, "r²SCAN": 0.013, "PBEsol": 0.012}, "spin_in_its_sphere_in_HSE06": {"s": 0.003, "p": 0.008}, "isotropic_a_MHz": {"HSE06": 17.1, "DD-PBE0": 17.2, "r²SCAN": 17.8, "PBEsol": 15.4}, "core's_part_of_a_in_HSE06_MHz": -1.06, "axial_b_MHz": {"HSE06": 2.1, "DD-PBE0": 2.12, "r²SCAN": 2.11, "PBEsol": 1.84}, "principal_values_in_HSE06_MHz": [21.3, 15.5, 14.5], "axis_of_b_in_HSE06": "0.70 -0.58 0.42", "quadrupole_coupling_eQVzz/h_MHz": {"HSE06": 3.57, "DD-PBE0": 3.59, "r²SCAN": 3.6, "PBEsol": 3.28}, "η_in_HSE06": 0.05}, {"nucleus": "¹¹B", "count": 1, "place_Å": "-3.10 1.03 -0.38", "from_the_nearest_atom_with_the_most_spin_Å": 2.43, "neighbours": "3 N at 1.43 to 1.44 Å", "spin_on_each_atom": {"HSE06": 0.011, "DD-PBE0": 0.011, "r²SCAN": 0.011, "PBEsol": 0.01}, "spin_in_its_sphere_in_HSE06": {"s": 0.003, "p": 0.007}, "isotropic_a_MHz": {"HSE06": 13.8, "DD-PBE0": 13.9, "r²SCAN": 14.3, "PBEsol": 12.5}, "core's_part_of_a_in_HSE06_MHz": -0.93, "axial_b_MHz": {"HSE06": 1.93, "DD-PBE0": 1.94, "r²SCAN": 1.92, "PBEsol": 1.68}, "principal_values_in_HSE06_MHz": [17.6, 12.4, 11.4], "axis_of_b_in_HSE06": "0.85 -0.29 0.44", "quadrupole_coupling_eQVzz/h_MHz": {"HSE06": 3.57, "DD-PBE0": 3.59, "r²SCAN": 3.6, "PBEsol": 3.29}, "η_in_HSE06": 0.05}, {"nucleus": "¹¹B", "count": 1, "place_Å": "0.62 3.08 -0.47", "from_the_nearest_atom_with_the_most_spin_Å": 2.49, "neighbours": "3 N at 1.45 to 1.48 Å", "spin_on_each_atom": {"HSE06": 0.035, "DD-PBE0": 0.035, "r²SCAN": 0.04, "PBEsol": 0.048}, "spin_in_its_sphere_in_HSE06": {"s": 0.003, "p": 0.02}, "isotropic_a_MHz": {"HSE06": 10.3, "DD-PBE0": 10.4, "r²SCAN": 13.3, "PBEsol": 10.4}, "core's_part_of_a_in_HSE06_MHz": -3.56, "axial_b_MHz": {"HSE06": 2.3, "DD-PBE0": 2.26, "r²SCAN": 2.7, "PBEsol": 3.2}, "principal_values_in_HSE06_MHz": [14.9, 9.3, 6.72], "axis_of_b_in_HSE06": "0.51 0.35 0.79", "quadrupole_coupling_eQVzz/h_MHz": {"HSE06": 3.38, "DD-PBE0": 3.41, "r²SCAN": 3.35, "PBEsol": 2.99}, "η_in_HSE06": 0.13}, {"nucleus": "¹¹B", "count": 1, "place_Å": "-1.74 -1.08 -0.42", "from_the_nearest_atom_with_the_most_spin_Å": 2.5, "neighbours": "3 N at 1.46 to 1.49 Å", "spin_on_each_atom": {"HSE06": 0.014, "DD-PBE0": 0.014, "r²SCAN": 0.016, "PBEsol": 0.019}, "spin_in_its_sphere_in_HSE06": {"s": 0.002, "p": 0.007}, "isotropic_a_MHz": {"HSE06": 10.5, "DD-PBE0": 10.6, "r²SCAN": 11.7, "PBEsol": 10.8}, "core's_part_of_a_in_HSE06_MHz": -0.84, "axial_b_MHz": {"HSE06": 1.68, "DD-PBE0": 1.68, "r²SCAN": 1.8, "PBEsol": 1.59}, "principal_values_in_HSE06_MHz": [13.9, 9.37, 8.37], "axis_of_b_in_HSE06": "0.31 0.89 -0.35", "quadrupole_coupling_eQVzz/h_MHz": {"HSE06": 2.97, "DD-PBE0": 3.0, "r²SCAN": 2.92, "PBEsol": 2.55}, "η_in_HSE06": 0.1}, {"nucleus": "¹⁴N", "count": 1, "place_Å": "1.94 -1.94 -0.46", "from_the_nearest_atom_with_the_most_spin_Å": 4.13, "neighbours": "2 B at 1.42 to 1.44 Å and 1 N at 1.46 Å", "spin_on_each_atom": {"HSE06": 0.014, "DD-PBE0": 0.013, "r²SCAN": 0.016, "PBEsol": 0.017}, "spin_in_its_sphere_in_HSE06": {"s": 0.003, "p": 0.009}, "isotropic_a_MHz": {"HSE06": 8.67, "DD-PBE0": 8.54, "r²SCAN": 10.6, "PBEsol": 11.0}, "core's_part_of_a_in_HSE06_MHz": -0.56, "axial_b_MHz": {"HSE06": 0.75, "DD-PBE0": 0.74, "r²SCAN": 0.85, "PBEsol": 0.88}, "principal_values_in_HSE06_MHz": [10.2, 7.96, 7.88], "axis_of_b_in_HSE06": "-0.69 0.73 0.02", "quadrupole_coupling_eQVzz/h_MHz": {"HSE06": 4.23, "DD-PBE0": 4.23, "r²SCAN": 4.26, "PBEsol": 4.14}, "η_in_HSE06": 0.35}], "agreement_between_methods": {"about": "Each is against HSE06. The overlap is 1 − Σ|s − s′|/Σ(|s| + |s′|) over all atoms, and is 1 where their spins are the same. The counts and the mean are over the shells above that have a principal value of 5 MHz or more in HSE06, and the mean is of the changes' sizes, in the principal value whose axis lies nearest to that of HSE06's largest. DD-PBE0 has nearly HSE06's share of exact exchange in this host, so their agreement is little test.", "DD-PBE0": {"overlap_of_the_atoms'_spins": 0.99, "shells_with_the_same_sign_of_a": "8 of 8", "same_strongest_shell": true, "mean_change_in_the_largest_principal_value_percent": 1}, "r²SCAN": {"overlap_of_the_atoms'_spins": 0.97, "shells_with_the_same_sign_of_a": "8 of 8", "same_strongest_shell": true, "mean_change_in_the_largest_principal_value_percent": 14}, "PBEsol": {"overlap_of_the_atoms'_spins": 0.89, "shells_with_the_same_sign_of_a": "8 of 8", "same_strongest_shell": true, "mean_change_in_the_largest_principal_value_percent": 23}}, "host_crystal": {"space_group": "P6_3/mmc", "primitive_cell_Å": ["2.5040 0.0000 0.0000", "-1.2520 2.1685 0.0000", "0.0000 0.0000 6.6610"], "supercell_matrix": [[-2, 3, -1], [-2, 3, 1], [5, 3, -1]], "nearest_image_Å": 12.8}, "run_times": ["a rough start in PBEsol or PBEsol+U, an HSE06 relaxation, and the couplings in HSE06 and then in the three other methods, in VASP (168 atoms): 2,378 s on 16 vCPUs (AMD EPYC)."]}